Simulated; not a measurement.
{"formula": "Zr3Co2CuAl3", "space_group": "P-62m", "property": "plasma frequency and Fermi velocity", "method": {"name": "r²SCAN", "program": "Our DFT code and BoltzTraP2 26.3.1", "known_error": "In our tests on 28 metals, its plasma frequencies missed the measured ones by 13% in the median and were mostly too high, most of all in the magnets Fe and FeSn, at 1.7 and 2.6 times the measured."}, "notes": ["BoltzTraP2 interpolated the bands from 198 irreducible k-points. The sums over the Fermi surface are at 300 K, without spin–orbit coupling. The plasma frequency is Drude's, unscreened. All electrons are taken to have one mean free path λ, which isn't calculated. Correlations that make electrons heavier are left out.", "These are the figures of the magnetic order that is given, and can change much with that order.", "The remaining notes are on the crystal's structure and ground state.", "r²SCAN can give a metal moments that are too large, or that the real one lacks, and can choose the wrong order."], "caution": "Some of these results are doubtful; see the notes after them.", "structure": {"cell": {"a": 7.062, "c": 3.348}, "sites": [["Zr", "3f", 0.4072, 0, 0], ["Co", "2d", "1/3", "2/3", 0.5], ["Cu", "1a", 0, 0, 0], ["Al", "3g", 0.7426, 0, 0.5]], "relaxed_in": "r²SCAN", "starting_structure": "a calculated one from the Open Quantum Materials Database"}, "values": {"plasma_frequency_eV": 2.32, "rms_fermi_velocity_1e5_m_per_s": 3.86, "resistivity_times_mean_free_path_1e-16_ohm_m2": 37.4, "lowest_plasma_frequency_eV": 1.1, "highest_plasma_frequency_eV": 3.7, "resistivity_times_mean_free_path_along_best_axis_1e-16_ohm_m2": 15.7, "resistivity_times_mean_free_path_along_worst_axis_1e-16_ohm_m2": 120}, "ground_state": {"method": "r²SCAN", "program": "our DFT code", "energy_above_hull_meV_per_atom": 0, "magnetic_order": "antiferromagnetic"}, "repeats": [{"of": "a sum over the Fermi surface", "report": ["Fermi surface at 300 K, on the structure that our DFT code relaxed, by BoltzTraP2 on VASP's bands in r²SCAN without spin–orbit coupling.", "The plasma frequency is 1.09 eV in the ab plane and 3.70 along c, with a root mean square of 2.31. The root-mean-square velocity is 3.85 × 10⁵ m/s. On its own k-mesh and at 300 K, this sum has 0.22 states per eV and atom at the Fermi level.", "With one mean free path for all electrons, the resistivity times that path is 122 × 10⁻¹⁶ Ω m² in the ab plane and 15.7 along c, with a harmonic mean of 37.4.", "Each run chooses its own uniform k-mesh, which here has 2,000 points, so part of any difference from another run may be the mesh's."], "run_times": {"this_calculation": ["BoltzTraP2, band interpolation and Boltzmann transport, 2 runs (9 atoms, 10 bands): 5 s (72 irreducible k-points) and 5 s (198 irreducible k-points) on 4 vCPUs (AMD EPYC)."]}}], "notes_on_the_results": {"notes": ["The plasma frequency is 1.10 eV in the ab plane and 3.70 along c, with a root mean square of 2.32. On their own k-mesh, these sums have 0.22 states per eV and atom at the Fermi level.", "The resistivity times λ is 120 × 10⁻¹⁶ Ω m² in the ab plane and 15.7 along c, with a harmonic mean of 37.4.", "Its free electrons move almost only along one direction. Such a metal often opens a gap by a Peierls distortion, which needs a larger cell or less symmetry than the relaxation allows."]}, "run_times": {"this_property": ["Our DFT code, r²SCAN single point with band energies, 3 runs (9 atoms, 735 k-points, spin-polarised): from 18 s (bands at 72 k-points) to 39 s (bands at 198 k-points) on 16 vCPUs (AMD EPYC), summing to 88 s.", "BoltzTraP2, band interpolation and Boltzmann transport, 2 runs (9 atoms, 10 bands): 4 s (72 irreducible k-points) and 5 s (198 irreducible k-points) on 4 vCPUs (AMD EPYC).", "Together these used 24 vCPU-minutes."]}}